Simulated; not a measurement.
{"formula": "C15H13N3O2", "space_group": "P-1", "property": "relaxed structure and formation energy", "method": {"name": "r²SCAN+rVV10", "program": "dft", "known_error": "On molecular and organic crystals with hydrogen in our tests, none with a Hubbard U, it put 14 formation energies 0.1 eV per atom below their measured enthalpies, and made volumes 5% too small, on average. Its competing phases and elements may have used any of our builds. Put on one zero, their energies agreed within 0.13 meV per atom in nine of ten, but about one magnetic run in fifty ended in another state."}, "notes": ["The hull is built from a list of measured and predicted phases of these elements, in the same method. Most of those were relaxed by a learned potential and then loosely by DFT, which in a few left the potential's cell as it was.", "The formation energy leaves out zero-point energy, which matters with so much hydrogen, and in our tests those of compounds rich in N–H bonds lay 0.06 to 0.19 eV per atom below their measured enthalpies.", "The cohesive energy is relative to free atoms, and not to free molecules.", "An organic compound can lie far above the hull and still keep, since its bonds change only over high barriers.", "The groups are judged by their atoms' distances, and leave out bonds to metals.", "A label such as C1 counts that element's sites, in the structure's order.", "The formation energy is relative to graphite, H₂ molecules, O₂ molecules and N₂ molecules.", "Our list of phases has no other structure of this formula, so none was compared.", "In a crystal of molecules, the gap in r²SCAN+rVV10 was typically 35 to 45% narrower than by G₀W₀ in our tests."], "values": {"formation_energy_eV_per_atom": -0.132, "energy_above_hull_meV_per_atom": 199, "cohesive_energy_eV_per_atom": 5.16, "band_gap_eV": 3.22, "gap_is_direct": true, "least_direct_gap_eV": 3.22, "density_g_per_cm3": 1.46, "volume_Å3_per_atom": 9.2, "magnetic_order": "none", "covalent_groups_of_non_metals_per_formula_unit": {"C15H13N3O2": 1}, "dimensions_of_bonding": 0, "is_polar": false, "nearest_neighbours_Å": {"H–N": 1.01, "C–H": 1.08, "C–O": 1.21, "C–N": 1.31, "C–C": 1.38}, "neighbours": {"C1": "3 H (2 at 1.09 and 1 at 1.10 Å) and 1 N at 1.45 Å", "C2": "3 N (1 at 1.31, 1 at 1.34 and 1 at 1.41 Å)", "C3 and C7": "1 N at 1.38 to 1.41 Å and 2 C at 1.38 to 1.41 Å", "C4": "2 O at 1.21 and 1.35 Å and 1 N at 1.38 Å", "C5, C6, C8, C9, C10, C12, C13, C14 and C15": "1 H at 1.08 Å and 2 C at 1.38 to 1.40 Å (C–C–C 117 to 121°)", "C11": "2 C at 1.39 Å and 1 O at 1.39 Å", "H1, H3, H4, H5, H6, H7, H8, H9, H10, H11, H12 and H13": "1 C at 1.08 to 1.10 Å", "H2": "1 N at 1.01 Å, facing 1 O at 2.05 Å (N–H···O 123°)", "O1": "1 C at 1.21 Å", "O2": "2 C at 1.35 and 1.39 Å (118° apart)", "N1": "1 H at 1.01 Å and 2 C at 1.34 and 1.45 Å (C–N–C 118°)", "N2": "2 C at 1.31 and 1.38 Å (106° apart)", "N3": "3 C (1 at 1.38 and 2 at 1.41 Å)"}, "lowest_mixture_of_other_formulas": [{"formula": "C", "share_of_atoms": 0.455}, {"formula": "NH3·H2O", "space_group": "Pbca", "share_of_atoms": 0.424, "formation_energy_eV_per_atom": -0.675}, {"formula": "NH3", "space_group": "P2_13", "share_of_atoms": 0.121, "formation_energy_eV_per_atom": -0.365, "structure_is_from": "the Materials Project"}], "energy_above_that_mixture_meV_per_atom": 199}, "structure": {"cell": {"a": 6.506, "b": 8.821, "c": 11.244, "alpha": 103.58, "beta": 102.76, "gamma": 93.43}, "sites": [["C", "2i", 0.0089, 0.4565, 0.2992], ["C", "2i", 0.1402, 0.7668, 0.8735], ["C", "2i", 0.2043, 0.0106, 0.881], ["C", "2i", 0.2306, 0.7718, 0.1001], ["C", "2i", 0.2288, 0.1537, 0.8511], ["C", "2i", 0.2407, 0.8956, 0.4136], ["C", "2i", 0.2514, 0.0051, 0.008], ["C", "2i", 0.2784, 0.8507, 0.5264], ["C", "2i", 0.3002, 0.2886, 0.9492], ["C", "2i", 0.3208, 0.1383, 0.1064], ["C", "2i", 0.34, 0.8256, 0.3213], ["C", "2i", 0.3445, 0.2809, 0.0746], ["C", "2i", 0.4169, 0.7398, 0.5458], ["C", "2i", 0.4804, 0.7161, 0.3392], ["C", "2i", 0.4803, 0.3254, 0.5468], ["H", "2i", 0.0326, 0.5836, 0.3158], ["H", "2i", 0.0563, 0.5546, 0.8966], ["H", "2i", 0.0924, 0.5757, 0.6431], ["H", "2i", 0.1626, 0.4141, 0.3271], ["H", "2i", 0.1376, 0.9842, 0.3962], ["H", "2i", 0.1922, 0.1586, 0.7533], ["H", "2i", 0.2007, 0.9001, 0.6], ["H", "2i", 0.3204, 0.402, 0.9288], ["H", "2i", 0.3539, 0.1326, 0.2034], ["H", "2i", 0.37, 0.4101, 0.5312], ["H", "2i", 0.3963, 0.3884, 0.149], ["H", "2i", 0.4442, 0.705, 0.6337], ["H", "2i", 0.4447, 0.3362, 0.7348], ["O", "2i", 0.1882, 0.6323, 0.0863], ["O", "2i", 0.303, 0.8783, 0.2116], ["N", "2i", 0.09, 0.6108, 0.8332], ["N", "2i", 0.1355, 0.863, 0.8004], ["N", "2i", 0.2102, 0.8445, 0.003]], "relaxed_in": "r²SCAN+rVV10", "before_relaxation": {"source": "a measured one from the Crystallography Open Database", "space_group": "P-1", "cell": {"a": 6.684, "b": 8.886, "c": 11.312, "alpha": 103.53, "beta": 103.03, "gamma": 93.11}, "sites": [["C", "2i", 0.0024, 0.4556, 0.2977], ["C", "2i", 0.1397, 0.7675, 0.8742], ["C", "2i", 0.2057, 0.0091, 0.8823], ["C", "2i", 0.2282, 0.7714, 0.0997], ["C", "2i", 0.2316, 0.1505, 0.8524], ["C", "2i", 0.2385, 0.8932, 0.4099], ["C", "2i", 0.2506, 0.0037, 0.0077], ["C", "2i", 0.2752, 0.85, 0.5222], ["C", "2i", 0.3019, 0.2837, 0.9495], ["C", "2i", 0.3199, 0.1356, 0.1057], ["C", "2i", 0.338, 0.8249, 0.3204], ["C", "2i", 0.3447, 0.2758, 0.0736], ["C", "2i", 0.4114, 0.7428, 0.5437], ["C", "2i", 0.4764, 0.718, 0.3402], ["C", "2i", 0.4863, 0.3215, 0.5462], ["H", "2i", 0.0286, 0.5689, 0.3129], ["H", "2i", 0.064, 0.561, 0.8907], ["H", "2i", 0.0925, 0.5692, 0.6532], ["H", "2i", 0.1329, 0.4129, 0.3227], ["H", "2i", 0.1466, 0.9683, 0.3949], ["H", "2i", 0.2019, 0.1561, 0.7675], ["H", "2i", 0.2062, 0.8944, 0.5846], ["H", "2i", 0.3209, 0.3815, 0.9308], ["H", "2i", 0.3491, 0.1303, 0.1907], ["H", "2i", 0.3898, 0.3932, 0.5299], ["H", "2i", 0.3923, 0.3688, 0.1383], ["H", "2i", 0.4351, 0.7129, 0.6206], ["H", "2i", 0.4558, 0.3272, 0.7226], ["O", "2i", 0.1844, 0.6343, 0.0869], ["O", "2i", 0.3034, 0.8773, 0.2101], ["N", "2i", 0.0894, 0.6123, 0.8346], ["N", "2i", 0.1367, 0.8618, 0.801], ["N", "2i", 0.208, 0.8439, 0.003]]}}, "measured": ["Measured at 120 K: a = 6.684 Å, b = 8.886 Å, c = 11.312 Å, α = 103.53°, β = 103.03° and γ = 93.11° (Crystal Structure Report Archive 939, 2002; COD 1519525). The relaxed volume is 3.9% smaller. In the measured cell, the relaxed fractional coordinates put every atom but H within 0.06 Å of its measured place, and every H within 0.21 Å. A measured place of H is often rough, above all where it was found with X-rays, which hardly see H and put it too near the atom that it is bonded to."], "notes_on_the_results": {"notes": ["DFT reaches this structure both by itself and after a learned potential has taken the relaxation's first steps. No distortion of lower symmetry was looked for, except any that an order of spins or orbitals brings, so the crystal may be unstable against one.", "The strongest bonds, judged by their lengths, form separate C₁₅H₁₃O₂N₃ groups, and the shortest contact between those is H–H at 2.15 Å. Between atoms other than H it is O–N at 3.14 Å.", "No moments survive from a start with parallel spins.", "The band gap is direct, at the zone-boundary point k = (0.5, 0.5, −0.5). The valence bands are as high at the zone-boundary point k = (0.5, −0.5, 0), to within 0.01 eV. Here k is in the reciprocal axes of the conventional cell."]}, "run_times": {"relaxation_and_ground_state": ["The learned potential PET-MAD, first guess at the structure, which DFT may not use (66 atoms): 54 s on 4 vCPUs (Intel Xeon).", "r²SCAN+rVV10 single point, 2 runs (66 atoms, 16 k-points, spin-polarised): 11 to 13 s each on 16 vCPUs (AMD EPYC).", "r²SCAN+rVV10 relaxation, 4 runs (66 atoms): from 12 s (16 k-points, 2 steps) to 25 s (72 k-points, 2 steps) on 16 vCPUs (AMD EPYC), summing to 84 s.", "r²SCAN+rVV10 single point with band energies, 2 runs (66 atoms, 16 k-points): 11 s (bands at 29 k-points) and 24 s (bands at 82 k-points) on 16 vCPUs (AMD EPYC).", "Together these used 42 vCPU-minutes."]}}